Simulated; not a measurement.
{"film": "amorphous Sn–Zn oxide (Sn:Zn = 2:1)", "defect": "one added H", "series": "Added H atoms in amorphous Sn–Zn oxide (Sn:Zn = 2:1), from site to site", "method": "Plane-wave PAW DFT in our DFT code, at the one k-point (¼, ¼, ¼) and at the film's own fixed lattice. r²SCAN found the structures, with the middle of a smooth cutoff at 330 eV in the searches and then at 540 eV. HSE06, DD-PBE0 and HISS are single points at those structures, at 510 eV. DD-PBE0 has 1/ε∞ = 0.261 of exact exchange, by the film's calculated ε∞, and HISS is a double range-separated hybrid. An even number of electrons was relaxed without spin, and then tested for a lower magnetic state in r²SCAN, but in the hybrids only at saddles with a narrow gap. \"HSE06, relaxed\" is no single point, but has each structure converged again in HSE06. At each charge DFT relaxed starting structures about the site, and for a full shell that stayed there a learned potential proposed more. The lowest form at the site was taken, which needn't be the lowest in the cell. Where hops were searched, it then settled, step by step, into any lower minimum that it reaches with its electrons kept, either over less than 0.2 eV or, if that minimum is no hop away, by a way no higher than its lowest hop. Values are for the settled form unless they say otherwise. H was searched throughout one sphere, of radius 3.5 Å about an O, so its forms lie at different places. At +1 it's a hydroxyl. At −1 it was searched as H⁻ on metal, and separately as a hydroxyl beside two electrons that metals trap within 4.2 Å of the H, and a level takes the lower of those in each method unless it says otherwise. That second search mostly began by drawing two metals together as the O between them made way, or by making room for a lone pair on any Sn, Sb or Ge. It had no learned potential, hops or settling, so how fast its form arises is unknown, and charge 0 wasn't started from it. A hop moves an O or H by over 1.5 Å to another site, or changes what an H is bonded to. It keeps any trapped electrons at every minimum and saddle on its way, and in r²SCAN has a barrier back of at least 0.15 eV. Its barrier is r²SCAN's highest saddle over the start, with no zero-point energy or correction for images. Where it has several, those within 0.1 eV of that one were tested too, and some lower ones, as where its prefactor is large. Its rate adds the waiting time over any of them that lengthens the wait by a quarter or more in some method. An untested one may still be the slowest. A rate is along that one way, and counts no time in any minimum but the start. A hop's end may fall further. A single hop may be undone, so these aren't the activation energies of diffusion. Climbing-image nudged elastic bands (NEBs) ran towards the likeliest neighbouring minima. A saddle was sought at each hump, and any that converged was relaxed down both sides, until saddles, or NEBs with no hump, joined the two ends, or a few rounds had run. The lowest hops found are given, with each sort of end in turn. Rates are from harmonic transition-state theory with quantum modes and no thermal expansion, times Skodje and Truhlar's tunnelling factor for a parabolic barrier. A prefactor is one saddle's rate divided by exp(−barrier/kT), so it includes the zero-point energy, which the barrier leaves out. Every method's rate has r²SCAN's prefactor, in which any other mode within 15 cm⁻¹ of zero counts as 15. The modes are the whole cell's, at the lower cutoff. Structures and charges are r²SCAN's. A metal counts as bonded to O and to H within 2.6 and 2.35 Å for Sn and 2.5 and 2.25 Å for Zn. A bond to O is broken or made if it passes that by 0.15 Å on both sides. Coordinates are in Å from the O, the vacant site, the H or the middle of two H.", "film's_making": "The film is modelled by 6 cubic and periodic cells of 152 atoms, with no surface and no hydrogen of their own. They're fully oxidised (Sn at +4, Zn at +2), so no cation dopes them, and they have no carriers. A learned potential cooled each from a melt, at 30 K/ps from 1,900 to 700 K, at no pressure. Its cations began mixed at random, and cells so small can't show whether they would separate. r²SCAN relaxed the cells to zero pressure, though a cube keeps a shear stress, mostly of 1 to 2 GPa, and aged them: it put a vacancy (neutral, and +2) or a proton at each O, or a hydride beside each metal atom, relaxed, undid that and relaxed again, and kept forms that were over 0.04 eV lower with no O–O or metal–metal bond. A wider search can still find lower ones. A sputtered or ALD film isn't made so, and its structure may differ.", "known_errors": "A random sample of defects was repeated, across some tens of amorphous oxides of In or Sn with various other cations. At the same structures, 55 r²SCAN barriers differed in VASP by 0.04 eV (root mean square; 5% of their mean). Against the RPA at the same structures, 227 barriers differed by 14% of their mean in r²SCAN, 8% in HSE06, 7% in DD-PBE0 and 18% in HISS (root mean squares). On average r²SCAN's were 7% lower, and HISS's 7% higher. The following tests are of the same methods in amorphous In–Ga–Zn oxides, and not in this film. At 34 sites r²SCAN's search was repeated with twice the effort and another seed. Of their 50 lowest barriers, 37 stayed within 0.05 eV. The rest moved by a median of 24%, and three several-fold, mostly as the defect began in another form. At the full cutoff and with opposite finite differences, 12 hops' r²SCAN prefactors moved by 0.08 of a decade (root mean square; 20%), but the harmonic approximation itself wasn't tested. Converged again in cells eight times as large, in r²SCAN at the lower cutoff, 61 barriers moved by 0.10 eV (root mean square; 12% of their mean), and most where the defect rearranges the film widely. Nine more had saddles whose filled level lay over r²SCAN's conduction edge or within 0.3 eV of it, and at least four of those ionised. Even with their electrons kept at the defect, the nine fell by 25% on average (17% in HSE06 at those structures), and two by over 75%. ", "lab_check": "Nothing that this method gives for defects in this film has been checked against measurements. Against six measured amorphous oxides with Sn or Mg, HSE06's gaps were on average 31% too narrow, and HISS's and DD-PBE0's 12 and 15% off (root mean squares). What follows is of the same method in oxides of In, Ga and Zn alone. We found no measurement of single hops in a film, or of H⁻'s, so only H⁺'s long-range diffusion was tested. For H⁺ in crystalline In₂O₃, HSE06's diffusivity at 450 °C was 6 times the measured one, within our bar of 30 times, but its activation energy was 44% (0.21 eV) too high, which misses our bar of 25%. In amorphous InGaZnO₄, HSE06's diffusivity (a geometric mean of eight cells) was off from four measured ones by a factor of 12 (from the logarithms' root mean square), within the bar of 30, being about 12 times too low at 100 °C and 19 times too high at 400. Its activation energy was 54% (0.44 eV) over the slope through those four, which misses the bar of 25%, and the other methods' were 46 to 68% over. The search was widened after the first comparison, in which HSE06 had a factor of 14 and 61%. The four are from one study, by way of a later paper's figure, of films rich in H whose ratio we took to be 1:1:1, and don't lie on one line: deuterium's slope up to 200 °C is 0.89 eV, and H's from 300 °C is 1.29. In crystalline ZnO, where we set no bar as measured slopes disagree, HSE06's diffusivity at 300 °C was about 85 times two measured ones, which traps may lower. Models of films' anneals and transistors' drift that were built on like calculations have missed their tests against measurements.", "cell": {"atoms": "Sn38 Zn19 O95", "side_Å": 12.23, "film's_density_g/cm³": 6.33}, "site": "cell 4, site 99, an O that was chosen at random, apart from its cell's others", "charges": [{"charge": "+1", "start": {"hydrogen_is": "a hydroxyl", "hydrogen": [{"nearest_O_Å": 0.989, "next_O_Å": 1.73, "between_those_O_Å": 2.63, "nearest_O's_metals": "Sn at 2.12 Å (6 O), Sn at 2.13 Å (5 O)", "Bader_charge_e": 0.63}]}, "search": "29 relaxations at neighbouring places, 81 NEBs and 89 saddles", "hops": [{"hop": "the proton moves to another O", "saddles_on_the_way": 4, "H_moves_Å": [3.62], "film's_change": {"furthest_move": "O by 0.50 Å", "bonds_broken": "2 Sn–O and 1 Zn–O", "bonds_made": "2 Sn–O and 1 Zn–O"}, "saddle": {"its_unstable_mode_moves_most": "H", "hydrogen": [{"nearest_O_Å": 0.981, "next_O_Å": 1.8, "between_those_O_Å": 2.55, "nearest_O's_metals": "Sn at 2.10 Å (5 O), Sn at 2.14 Å (7 O)", "Bader_charge_e": 0.6}], "atoms_within_3.5_Å_of_the_moving_H_xyz": "H 0.00 0.00 0.00; O -0.56 0.61 0.52; O 0.53 0.08 -1.72; O -0.14 -1.93 1.25; Sn -1.60 1.29 -1.23; Sn 0.92 2.04 0.95; Zn 1.38 -2.10 -0.39; O 2.37 0.99 0.13; Zn -1.60 -2.25 0.15; Zn 0.11 -0.60 2.84; O -0.10 2.85 -0.71; O -0.33 -2.60 -1.38; O -1.96 -0.42 -2.33; O -3.16 0.27 -0.26; O 0.82 1.24 2.84; Sn 2.49 0.61 -1.98; Sn -0.20 -1.22 -3.08; O 2.77 -1.38 -1.51", "imaginary_wavenumber_cm⁻¹": 54}, "end": {"hydrogen_is": "a hydroxyl", "hydrogen": [{"nearest_O_Å": 1.02, "next_O_Å": 1.48, "between_those_O_Å": 2.49, "nearest_O's_metals": "Sn at 2.03 Å (6 O), Sn at 2.03 Å (6 O)", "Bader_charge_e": 0.62}]}, "end_over_the_start_eV": {"r²SCAN": 0.33, "HSE06": 0.38, "DD-PBE0": 0.39, "HISS": 0.52}, "barrier_eV": {"r²SCAN": 0.72, "HSE06": 0.85, "DD-PBE0": 0.87, "HISS": 1.14}, "barrier's_range_across_methods": {"eV": 0.41, "percent_of_their_mean": 46}, "zero-point_change_eV": -0.06, "rates": {"100 °C": {"prefactor_THz": 1300.0, "log10_of_the_rate_per_second": {"r²SCAN": 5.3, "HSE06": 3.6, "DD-PBE0": 3.4, "HISS": -0.2}, "range_in_decades": 5.5, "H's_rate_over_D's": 0.9}, "250 °C": {"prefactor_THz": 1200.0, "log10_of_the_rate_per_second": {"r²SCAN": 8.1, "HSE06": 6.9, "DD-PBE0": 6.7, "HISS": 4.1}, "range_in_decades": 4.0, "H's_rate_over_D's": 0.9}, "400 °C": {"prefactor_THz": 1200.0, "log10_of_the_rate_per_second": {"r²SCAN": 9.6, "HSE06": 8.7, "DD-PBE0": 8.6, "HISS": 6.6}, "range_in_decades": 3.1, "H's_rate_over_D's": 1.0}}, "notes": ["Its prefactor is unusually large, as the modes are much softer at the saddle. The harmonic rate may be too high, or another of its saddles may limit it."]}, {"hop": "the proton moves to another O", "saddles_on_the_way": 1, "H_moves_Å": [3.32], "film's_change": {"furthest_move": "O by 0.47 Å", "bonds_broken": "2 Sn–O and 1 Zn–O", "bonds_made": "2 Sn–O and 1 Zn–O"}, "saddle": {"its_unstable_mode_moves_most": "H", "hydrogen": [{"nearest_O_Å": 1.15, "next_O_Å": 1.27, "between_those_O_Å": 2.37, "nearest_O's_metals": "Sn at 2.04 Å (6 O), Sn at 2.07 Å (6 O), Sn at 2.52 Å (6 O)", "Bader_charge_e": 0.62}], "atoms_within_3.5_Å_of_the_moving_H_xyz": "H 0.00 0.00 0.00; O -0.40 0.54 0.93; O 0.62 -0.90 -0.65; O -0.86 0.78 -1.81; Sn 0.96 -1.56 1.22; Zn 0.88 1.59 -1.52; O 1.90 1.52 0.10; Sn -0.83 -1.21 -2.12; O -1.03 -1.97 1.61; Sn -2.28 0.03 1.57; Sn 0.52 2.33 1.41; O -0.27 3.26 -0.71; O 2.81 -0.52 1.82; O -1.29 -2.88 -1.28; O -3.09 1.57 0.41", "imaginary_wavenumber_cm⁻¹": 570}, "end": {"hydrogen_is": "a hydroxyl", "hydrogen": [{"nearest_O_Å": 1.019, "next_O_Å": 1.53, "between_those_O_Å": 2.55, "nearest_O's_metals": "Sn at 2.07 Å (6 O), Sn at 2.17 Å (6 O), Sn at 2.43 Å (5 O)", "Bader_charge_e": 0.63}]}, "end_over_the_start_eV": {"r²SCAN": 0.77, "HSE06": 0.77, "DD-PBE0": 0.78, "HISS": 0.87}, "barrier_eV": {"r²SCAN": 1.05, "HSE06": 1.03, "DD-PBE0": 1.04, "HISS": 1.11}, "barrier's_range_across_methods": {"eV": 0.08, "percent_of_their_mean": 7}, "zero-point_change_eV": -0.08, "rates": {"100 °C": {"prefactor_THz": 83.0, "log10_of_the_rate_per_second": {"r²SCAN": -0.2, "HSE06": 0.0, "DD-PBE0": -0.2, "HISS": -1.1}, "range_in_decades": 1.1, "H's_rate_over_D's": 2.9}, "250 °C": {"prefactor_THz": 38.0, "log10_of_the_rate_per_second": {"r²SCAN": 3.5, "HSE06": 3.6, "DD-PBE0": 3.5, "HISS": 2.9}, "range_in_decades": 0.8, "H's_rate_over_D's": 2.2}, "400 °C": {"prefactor_THz": 25.0, "log10_of_the_rate_per_second": {"r²SCAN": 5.5, "HSE06": 5.7, "DD-PBE0": 5.6, "HISS": 5.1}, "range_in_decades": 0.6, "H's_rate_over_D's": 1.9}}}, {"hop": "the proton moves to another O", "saddles_on_the_way": 1, "H_moves_Å": [2.59], "film's_change": {"furthest_move": "Zn by 0.38 Å", "bonds_broken": "1 Sn–O", "bonds_made": "2 Sn–O and 1 Zn–O"}, "saddle": {"its_unstable_mode_moves_most": "H", "hydrogen": [{"nearest_O_Å": 1.169, "next_O_Å": 1.31, "between_those_O_Å": 2.32, "nearest_O's_metals": "Sn at 2.01 Å (5 O), Sn at 2.10 Å (7 O), Zn at 2.17 Å (5 O)", "Bader_charge_e": 0.6}], "atoms_within_3.5_Å_of_the_moving_H_xyz": "H 0.00 0.00 0.00; O -1.06 -0.31 -0.37; O 0.75 1.07 0.03; Sn -0.78 1.45 -1.29; Sn 0.96 1.28 2.02; O 2.06 -0.41 1.71; Zn -2.25 -0.50 1.44; O -0.97 0.63 2.50; Sn -1.40 -2.11 -1.40; O -0.65 -2.97 0.35; O 0.20 -1.74 -2.58; O -0.20 0.90 -3.09; Zn 1.94 -0.94 -2.62; O 2.34 1.05 -2.32"}, "end": {"hydrogen_is": "a hydroxyl", "hydrogen": [{"nearest_O_Å": 0.975, "next_O_Å": 2.35, "between_those_O_Å": 2.7, "nearest_O's_metals": "Sn at 2.03 Å (5 O), Sn at 2.20 Å (7 O), Zn at 2.30 Å (5 O)", "Bader_charge_e": 0.61}]}, "end_over_the_start_eV": {"r²SCAN": 0.77, "HSE06": 0.88, "DD-PBE0": 0.9, "HISS": 1.11}, "barrier_eV": {"r²SCAN": 1.1, "HSE06": 1.15, "DD-PBE0": 1.17, "HISS": 1.35}, "barrier's_range_across_methods": {"eV": 0.25, "percent_of_their_mean": 21}, "notes": ["It has no rates, as the start or the saddle has another imaginary mode, or the saddle none."]}], "notes": ["It also shifts to and from a neighbouring place, over less than 0.2 eV and with too low a barrier back to count as a hop.", "At the start, relaxing in HSE06 led to another structure, with a move of 0.8 Å, so that has no value."]}, {"charge": "−1", "start": {"hydrogen_is": "H on metal", "hydrogen": [{"nearest_O_Å": 2.397, "its_metals": "Zn at 1.53 Å (3 O), Zn at 1.70 Å (4 O)", "Bader_charge_e": -0.36}]}, "search": "62 relaxations at neighbouring places, 17 NEBs and 25 saddles", "ionising": "It can give electrons to the conduction band, as it becomes a hydroxyl. In r²SCAN the lowest such way found has its top 0.87 eV over the start. That is only an upper bound, and has no rate, since the band lies well over its true edge at this k-point. That way is lower than any hop that was found at this charge, so in r²SCAN it would probably ionise first.", "hops": [{"hop": "H moves among the metals", "saddles_on_the_way": 2, "H_moves_Å": [4.17], "film's_change": {"furthest_move": "O by 1.06 Å", "move_over_0.5_Å": "2 O and 1 Zn", "bonds_broken": "1 Sn–O and 2 Zn–O", "bonds_made": "1 Sn–O and 4 Zn–O"}, "saddle": {"its_unstable_mode_moves_most": "H", "hydrogen": [{"nearest_O_Å": 1.911, "its_metals": "Zn at 1.56 Å (4 O), Zn at 2.04 Å (4 O)", "Bader_charge_e": -0.33}], "atoms_within_3.5_Å_of_the_moving_H_xyz": "H 0.00 0.00 0.00; Zn -1.51 -0.05 0.40; O 1.44 0.79 -0.98; Zn 1.87 -0.42 0.71; O 0.87 -1.98 0.11; O -0.67 1.69 1.29; Sn 0.45 2.46 -0.37; O -1.70 -1.60 -1.10; Sn 0.18 -1.89 -1.87; O -1.83 -1.45 1.71; O -0.58 -0.28 -2.96; Zn 0.48 1.19 2.81; O -3.03 0.85 -0.69; O 2.34 0.80 2.27; O -1.14 2.77 -1.64; Sn -2.53 -0.18 -2.36; O 2.09 -1.42 -2.41", "imaginary_wavenumber_cm⁻¹": 400}, "end": {"hydrogen_is": "H on metal", "hydrogen": [{"nearest_O_Å": 2.347, "its_metals": "Zn at 1.67 Å (4 O), Sn at 1.94 Å (5 O)", "Bader_charge_e": -0.44}]}, "end_over_the_start_eV": {"r²SCAN": 0.38, "HSE06": 0.5, "DD-PBE0": 0.53, "HISS": 0.82, "HSE06, relaxed": 0.49}, "barrier_eV": {"r²SCAN": 1.08, "HSE06": 1.18, "DD-PBE0": 1.22, "HISS": 1.52, "HSE06, relaxed": 1.13}, "barrier's_range_across_methods": {"eV": 0.44, "percent_of_their_mean": 36}, "zero-point_change_eV": -0.14, "rates": {"100 °C": {"prefactor_THz": 27000.0, "log10_of_the_rate_per_second": {"HSE06": 0.5, "DD-PBE0": 0.0, "HISS": -4.1, "HSE06, relaxed": 1.1}, "range_in_decades": 5.2, "H's_rate_over_D's": 1.7}, "250 °C": {"prefactor_THz": 15000.0, "log10_of_the_rate_per_second": {"HSE06": 4.8, "DD-PBE0": 4.5, "HISS": 1.5, "HSE06, relaxed": 5.3}, "range_in_decades": 3.7, "H's_rate_over_D's": 1.5}, "400 °C": {"prefactor_THz": 11000.0, "log10_of_the_rate_per_second": {"HSE06": 7.2, "DD-PBE0": 7.0, "HISS": 4.7, "HSE06, relaxed": 7.6}, "range_in_decades": 2.9, "H's_rate_over_D's": 1.4}}, "notes": ["At the saddle, in r²SCAN, the highest filled level lies over the conduction edge or within 0.3 eV of it, so in a larger cell the band may take its electrons.", "Its prefactor is unusually large, as the modes are much softer at the saddle. The harmonic rate may be too high, or another of its saddles may limit it."]}, {"hop": "H moves among the metals", "saddles_on_the_way": 3, "H_moves_Å": [4.5], "film's_change": {"furthest_move": "O by 1.18 Å", "move_over_0.5_Å": "3 O and 1 Zn", "bonds_broken": "3 Sn–O and 2 Zn–O", "bonds_made": "2 Sn–O and 5 Zn–O"}, "saddle": {"its_unstable_mode_moves_most": "H", "hydrogen": [{"nearest_O_Å": 2.079, "its_metals": "Zn at 1.49 Å (3 O)", "Bader_charge_e": -0.3}], "atoms_within_3.5_Å_of_the_moving_H_xyz": "H 0.00 0.00 0.00; Zn -0.91 1.12 -0.35; O 1.66 -0.56 -1.12; Sn 1.48 -1.79 0.41; O 1.81 -0.21 1.72; O -2.48 0.15 0.60; O -0.19 -2.46 1.39; O -0.55 1.00 2.62; O -0.63 3.04 0.41; Sn 1.02 -0.56 -2.95; O -1.04 -0.80 -2.90; O 0.52 1.48 -2.95; O -2.27 2.09 -1.36; O 2.19 2.28 1.42", "imaginary_wavenumber_cm⁻¹": 142}, "end": {"hydrogen_is": "H on metal", "hydrogen": [{"nearest_O_Å": 2.205, "its_metals": "Sn at 1.69 Å (5 O)", "Bader_charge_e": -0.32}]}, "end_over_the_start_eV": {"r²SCAN": 0.66, "HSE06": 0.68, "DD-PBE0": 0.69, "HISS": 0.86, "HSE06, relaxed": 0.67}, "barrier_eV": {"r²SCAN": 1.33, "HSE06": 1.43, "DD-PBE0": 1.44, "HISS": 1.57, "HSE06, relaxed": 1.42}, "barrier's_range_across_methods": {"eV": 0.25, "percent_of_their_mean": 17}, "zero-point_change_eV": -0.09, "rates": {"100 °C": {"prefactor_THz": 1300.0, "log10_of_the_rate_per_second": {"HSE06": -4.2, "DD-PBE0": -4.3, "HISS": -6.1, "HSE06, relaxed": -4.1}, "range_in_decades": 2.0, "H's_rate_over_D's": 1.5}, "250 °C": {"prefactor_THz": 960.0, "log10_of_the_rate_per_second": {"HSE06": 1.2, "DD-PBE0": 1.1, "HISS": -0.2, "HSE06, relaxed": 1.3}, "range_in_decades": 1.4, "H's_rate_over_D's": 1.3}, "400 °C": {"prefactor_THz": 840.0, "log10_of_the_rate_per_second": {"HSE06": 4.2, "DD-PBE0": 4.1, "HISS": 3.1, "HSE06, relaxed": 4.3}, "range_in_decades": 1.1, "H's_rate_over_D's": 1.3}}, "notes": ["At the saddle, in r²SCAN, the highest filled level lies over the conduction edge or within 0.3 eV of it, so in a larger cell the band may take its electrons."]}]}], "note_on_the_runs": "A run of rough relaxations has up to four, with the time of all and the steps of the longest.", "run_times": ["rough r²SCAN relaxations of a search, in our DFT code, 26 runs (153 atoms): 150 to 1,434 s each on 4 vCPUs (AMD EPYC, AMD EPYC 9755, Intel Xeon).", "rough r²SCAN bands, with their saddles and descents, in our DFT code, 98 runs (153 atoms): 167 to 4,851 s each on 4 vCPUs (AMD EPYC, AMD EPYC 9755, Intel Xeon).", "r²SCAN saddle search and single point, in our DFT code, 6 runs (153 atoms): 260 to 544 s each on 8 vCPUs (AMD EPYC, Intel Xeon).", "single points in HSE06, DD-PBE0, HISS, with the search for lower states, in our DFT code, 10 runs (153 atoms): 35 to 84 s each on one H100.", "HSE06 saddle search and single point, in our DFT code, 5 runs (153 atoms): 27 to 44 s each on one H100.", "r²SCAN relaxation and single point, in our DFT code, 5 runs (153 atoms): 164 to 496 s each on 8 vCPUs (AMD EPYC, Intel Xeon).", "HSE06 relaxation and single point, in our DFT code, 5 runs (153 atoms): 21 to 30 s each on one H100.", "the whole cell's rough r²SCAN force constants, by finite differences, in our DFT code, 8 runs (153 atoms): 130 to 167 s each on one H100.", "single points in r²SCAN, HSE06, DD-PBE0, HISS, with the search for lower states, in our DFT code, 2 runs (153 atoms): 38 to 56 s each on one H100."]}